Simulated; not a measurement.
{"formula": "Li4MnOF5", "space_group": "C2/m", "property": "relaxed structure and formation energy", "method": {"name": "r²SCAN+U (U = 1.7 eV on Mn)", "program": "dft", "known_error": "On oxides and halides with a U in our tests, it missed measured formation enthalpies by 0.03 eV per atom and volumes by 1% on average. Its competing phases and elements may have used any of our builds. Put on one zero, their energies agreed within 0.13 meV per atom in nine of ten, but about one magnetic run in fifty ended in another state."}, "notes": ["A learned potential took the relaxation's first steps, and DFT finished it. No distortion of lower symmetry was looked for, except any that an order of spins or orbitals brings, so the crystal may be unstable against one.", "The hull is built from a list of measured and predicted phases of these elements, in the same method. Most of those were relaxed by a learned potential and then loosely by DFT, which in a few left the potential's cell as it was.", "The energies of the metals with a U, and of O₂, F₂ and Cl₂, each have a shift that is fitted to measured formation enthalpies.", "In our tests on fluorides of Cr and Co, the method favoured the metal's higher valence by about 0.2 eV per metal atom, which bears on the energy above the hull.", "A label such as Li1 counts that element's sites, in the structure's order.", "The formation energy is relative to bcc Li, Mn's fitted energy, O₂'s fitted energy and F₂'s fitted energy.", "Our list of phases has no other structure of this formula, so none was compared.", "The relaxed crystal is itself among the listed phases, one from the Materials Project.", "Its gap is called direct or indirect in the zone of the magnetic cell, which is twice as large as the crystal's primitive cell and folds its bands.", "In our tests on five chlorides and bromides, the gap in r²SCAN with a U was up to 1.5 eV too narrow. We have tested no fluoride, whose gap may be several eV too narrow.", "r²SCAN+U can choose the wrong magnetic order, or give one to a crystal that really has none."], "caution": "Some of these results are doubtful; see the notes after them.", "structure": {"cell": {"a": 9.737, "b": 3.716, "c": 6.208, "beta": 111.38}, "sites": [["Li", "4i", 0.3451, 0, 0.1998], ["Li", "4i", 0.3533, 0, 0.6229], ["Mn", "2a", 0, 0, 0], ["O", "2b", 0, 0.5, 0], ["F", "2d", 0, 0.5, 0.5], ["F", "4i", 0.1519, 0, 0.8721], ["F", "4i", 0.1883, 0, 0.3274]], "relaxed_in": "r²SCAN+U (U = 1.7 eV on Mn)", "before_relaxation": {"source": "a calculated one from the Materials Project", "space_group": "C2/m", "cell": {"a": 10.079, "b": 3.763, "c": 6.444, "beta": 112.81}, "sites": [["Li", "4i", 0.343, 0, 0.1988], ["Li", "4i", 0.3567, 0, 0.6211], ["Mn", "2a", 0, 0, 0], ["O", "2b", 0, 0.5, 0], ["F", "2d", 0, 0.5, 0.5], ["F", "4i", 0.149, 0, 0.8771], ["F", "4i", 0.189, 0, 0.3256]]}}, "values": {"formation_energy_eV_per_atom": -2.893, "energy_above_hull_meV_per_atom": 74, "band_gap_eV": 2.3, "gap_is_direct": false, "least_direct_gap_eV": 2.42, "density_g_per_cm3": 3.08, "volume_Å3_per_atom": 9.51, "magnetic_order": "antiferromagnetic", "kind_of_order_is_decided_in_this_method": true, "net_moment_μB_per_formula_unit": 0.0, "dimensions_of_bonding": 3, "is_polar": false, "nearest_neighbours_Å": {"Li–F": 1.85, "Mn–O": 1.86}, "neighbours": {"Li1": "5 F (4 at 1.91 to 1.96 and 1 at 2.21 Å) and 1 O at 2.28 Å [LiF₅O octahedron, uneven bonds, angles 79 to 100°]", "Li2": "4 F (1 at 1.85 and 3 at 1.95 Å) and 1 O at 2.25 Å [LiF₄O square pyramid]", "Mn": "2 O at 1.86 Å and 4 F (2 at 1.92 and 2 at 2.19 Å) [MnO₂F₄ octahedron, uneven bonds, angles 83 to 97°]", "O": "2 Mn at 1.86 Å (180° apart) and 4 Li (2 at 2.25 and 2 at 2.28 Å)", "F1": "4 Li (2 at 1.85 and 2 at 1.92 Å)", "F2": "3 Li (2 at 1.91 and 1 at 2.21 Å) and 1 Mn at 1.92 Å", "F3": "4 Li (3 at 1.95 and 1 at 1.96 Å) and 1 Mn at 2.19 Å"}, "shortest_distances_of_other_pairs_Å": {"Li–Li": 2.6, "Li–Mn": 2.92, "Mn–Mn": 3.72}, "lowest_mixture_of_other_formulas": [{"formula": "LiF", "space_group": "Fm-3m", "share_of_atoms": 0.727, "formation_energy_eV_per_atom": -3.182, "structure_is_from": "the Materials Project"}, {"formula": "MnF2", "space_group": "P4_2/mnm", "share_of_atoms": 0.136, "formation_energy_eV_per_atom": -2.953, "structure_is_from": "the Materials Project"}, {"formula": "MnO2", "space_group": "P4_2/mnm", "share_of_atoms": 0.136, "formation_energy_eV_per_atom": -1.836, "structure_is_from": "the Materials Project"}], "energy_above_that_mixture_meV_per_atom": 74}, "notes_on_the_results": {"notes": ["Through its 1 O and 5 F, Li1 shares edges with 4 Li and 3 Mn, and corners with 7 Li (Li–F/O–Li 106 to 180°). Through its 1 O and 4 F, Li2 shares edges with 4 Li and 2 Mn, and corners with 7 Li (Li–F/O–Li 106 to 180°) and 1 Mn. Through its 2 O and 4 F, Mn shares edges with 10 Li, and corners with 2 Li and 2 Mn (Mn–O–Mn 180°).", "Occupations of the d shells' natural orbitals, out of 1 for each spin, with U = 1.7 eV on Mn: Mn, majority 1.00, 0.99 × 3, 0.39 and minority 0.23, 0.12 × 2, 0.11, 0.05.", "The electrons with a U may settle in several states, and this is the lowest that a search found in this cell."]}, "run_times": {"relaxation_and_ground_state": ["The learned potential PET-OMat, first guess at the structure, which DFT may not use (11 atoms): 14 s on 4 vCPUs (AMD EPYC).", "r²SCAN+U single point, 6 runs (spin-polarised): from 10 s (11 atoms, 108 k-points, light settings) to 15 s (22 atoms, 54 k-points, light settings) on 4 vCPUs (Intel Xeon), summing to 73 s.", "r²SCAN+U single point, 9 runs (spin-polarised): from 5 s (22 atoms, 36 k-points, light settings) to 22 s (22 atoms, 175 k-points) on 16 vCPUs, summing to 94 s.", "r²SCAN+U search for the lowest filling of the orbitals, 2 runs (spin-polarised, light settings): 9 s (11 atoms, 30 k-points) and 16 s (22 atoms, 12 k-points) on 4 vCPUs (Intel Xeon).", "r²SCAN+U relaxation, 2 runs (spin-polarised): 13 s (11 atoms, 200 k-points, 8 steps) and 19 s (22 atoms, 48 k-points, 7 steps) on 16 vCPUs (Intel Xeon).", "r²SCAN+U single point with band energies, 2 runs (22 atoms, 175 k-points, spin-polarised): 21 s (bands at 21 k-points) and 23 s (bands at 149 k-points) on 16 vCPUs (Intel Xeon).", "Together these used 53 vCPU-minutes."]}}